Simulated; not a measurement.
{"formula": "Cs2LiAsO4", "space_group": "Cmc2_1", "property": "Bader charges", "method": {"name": "r²SCAN, with Bader's analysis of the density", "program": "our DFT code", "known_error": "In our tests on over 100 crystals, our DFT code's and VASP's mean charges of an element differed by 0.01 e in the median, and by about 0.3 e at most, in perchlorates, where our DFT code's match a calculation with all the electrons."}, "notes": ["A Bader charge is not an oxidation state: in a salt it's usually smaller, and in an alloy it also counts how the atoms share the space.", "Our own script averages the atoms' charges, and gives any maximum of the density on a bond between two like atoms of a non-metal or metalloid to those atoms.", "The remaining notes are on the crystal's structure and ground state.", "The gap in r²SCAN is typically 20 to 30% too narrow, by our tests."], "values": {"mean_charges_e": {"Cs": 0.87, "Li": 0.9, "As": 2.75, "O": -1.34}, "mean_basin_volumes_Å3": {"Cs": 34.0, "Li": 3.1, "As": 7.9, "O": 17.8}}, "structure": {"cell": {"a": 5.979, "b": 12.261, "c": 8.201}, "sites": [["Cs", "4a", 0, 0.0664, 0], ["Cs", "4a", 0, 0.3953, 0.1466], ["Li", "4a", 0, 0.2067, 0.4165], ["As", "4a", 0, 0.3017, 0.7023], ["O", "4a", 0, 0.1658, 0.6586], ["O", "4a", 0, 0.3619, 0.5152], ["O", "8b", 0.2321, 0.3383, 0.8073]], "relaxed_in": "r²SCAN", "starting_structure": "a measured one from the Crystallography Open Database"}, "ground_state": {"method": "r²SCAN", "program": "our DFT code", "energy_above_hull_meV_per_atom": 0, "magnetic_order": "none"}, "run_times": {"this_property": ["Our DFT code, r²SCAN single point with Bader charges (16 atoms, 160 k-points): 36 s on 4 vCPUs (AMD EPYC)."]}}